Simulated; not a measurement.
{"formula": "MgZr2Ti", "space_group": "P4/mmm", "property": "orbital make-up of the electronic states", "method": {"name": "r²SCAN, with Löwdin's projections of the states", "program": "our DFT code", "known_error": "In our tests on 61 crystals, our DFT code and VASP agreed within 0.05 eV on a centre and 1 point on a share nine times in ten, but another choice of orbitals often changes a share by 10 to 60% of itself, and typically moves a centre by 0.1 eV, or by 0.3 for an early metal's d and 0.7 for a metal's p."}, "notes": ["Our DFT code projects the states on free atoms' orbitals, made orthogonal by Löwdin's method, and our own script averages over energy, so counts and shares are approximate.", "A shell's centre is the mean energy of the middle 80% of its filled states, over all its element's atoms, and its marks are the means around their 10% and 90% points. Its count includes its share of the bonds, so a formally empty shell has one too.", "Energies are from the Fermi level, and states are counted down to −17 eV. A shell may have gaps between its marks, so its centre is a mean and needn't be a level. Weight in a distant band can pull a mark far out, and the centre too.", "Densities of states are of both spins, and are converged to about 5%, except beside narrow peaks and in dips. Those at the Fermi level are averaged over about 0.1 eV, so beside a steep edge they take in its tail.", "The rest of the states lies in shells that aren't named, such as most elements' outer s, or in no orbital, as between the atoms. Most metals' empty p shells aren't projected on, so their neighbours' counts and shares take in part of that weight."], "structure": {"cell": {"a": 3.036, "c": 9.397}, "sites": [["Mg", "1a", 0, 0, 0], ["Zr", "2h", 0.5, 0.5, 0.2764], ["Ti", "1b", 0, 0, 0.5]], "relaxed_in": "r²SCAN", "starting_structure": "a calculated one from the Alexandria database"}, "values": {"filled_shells": {"Zr 4d": {"electrons_per_atom": 3.4, "centre_eV": -1.29, "lower_mark_eV": -2.7, "upper_mark_eV": -0.3}, "Ti 3d": {"electrons_per_atom": 2.8, "centre_eV": -1.22, "lower_mark_eV": -2.3, "upper_mark_eV": -0.4}}, "states_at_the_fermi_level_per_eV_per_atom": 0.87, "mean_states_per_eV_per_atom_in_ranges_from_the_fermi_level": {"−1.5 to 0 eV": 1.19, "−0.3 to 0 eV": 0.87, "0 to 0.3 eV": 0.67, "0 to 1.5 eV": 1.21}, "shares_at_the_fermi_level_percent": {"Zr 4d": 60, "Ti 3d": 16, "the rest": 23}, "states_at_the_fermi_level_per_eV_per_atom_of_its_element": {"Zr 4d": 1.04, "Ti 3d": 0.57}}, "ground_state": {"method": "r²SCAN", "program": "our DFT code", "energy_above_hull_meV_per_atom": 18, "magnetic_order": "none"}, "notes_on_the_results": {"notes": ["Within 1.5 eV of the Fermi level the density of states, per eV and atom and averaged over about 0.1 eV, is highest (2.12) at +1.30 eV. Within 1.5 eV of the Fermi level it is lowest (0.65) at +0.45 eV."]}, "run_times": {"this_property": ["Our DFT code, r²SCAN single point with density of states (4 atoms, 576 k-points, 3,388-point k-mesh for the density of states): 25 s on 4 vCPUs (AMD EPYC)."]}}